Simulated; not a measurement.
{"formula": "V", "space_group": "P6_3/mmc", "property": "plasma frequency and Fermi velocity", "method": {"name": "r²SCAN", "program": "The DFT code and BoltzTraP2 26.3.1", "known_error": "In our tests on 28 metals, its plasma frequencies missed the measured ones by 13% in the median and were mostly too high, most of all in the magnets Fe and FeSn, at 1.7 and 2.6 times the measured."}, "notes": ["BoltzTraP2 interpolated the bands from 1729 irreducible k-points. The sums over the Fermi surface are at 300 K, without spin–orbit coupling. The plasma frequency is Drude's, unscreened. All electrons are taken to have one mean free path λ, which isn't calculated. Correlations that make electrons heavier are left out."], "structure": {"cell": {"a": 4.929, "c": 7.74}, "sites": [["V", "2a", 0, 0, 0], ["V", "4f", "1/3", "2/3", 0.0623], ["V", "6h", 0.8284, 0.6568, 0.25]], "relaxed_in": "r²SCAN", "starting_structure": "a calculated one from the Alexandria database"}, "values": {"plasma_frequency_eV": 2.35, "rms_fermi_velocity_1e5_m_per_s": 2.31, "resistivity_times_mean_free_path_1e-16_ohm_m2": 23.7, "lowest_plasma_frequency_eV": 2.08, "highest_plasma_frequency_eV": 2.47, "resistivity_times_mean_free_path_along_best_axis_1e-16_ohm_m2": 21.6, "resistivity_times_mean_free_path_along_worst_axis_1e-16_ohm_m2": 29.0}, "measured": ["Measured on V (Im-3m): plasma energy 5.16 eV (Drude fit by eye to infrared optical constants).", "Measured on V (Im-3m): plasma energy 5.2 eV.", "Measured on V (Im-3m): plasma energy 4.92 eV (from infrared Drude fit, optical)."], "ground_state": {"method": "r²SCAN", "program": "dft", "energy_above_hull_meV_per_atom": 96, "magnetic_order": "none"}, "notes_on_the_results": {"notes": ["The plasma frequency is 2.47 eV in the ab plane and 2.08 along c, with a root mean square of 2.35. On their own k-mesh, these sums have 0.54 states per eV and atom at the Fermi level.", "The resistivity times λ is 21.6 × 10⁻¹⁶ Ω m² in the ab plane and 29.0 along c, with a harmonic mean of 23.7.", "The remaining notes are on the crystal's structure and ground state.", "The crystal lies 96 meV per atom above another structure of this formula, a measured one (COD 4302557) in space group Im-3m."]}, "run_times": {"this_property": ["r²SCAN single point with band energies (12 atoms, 320 k-points, bands at 56 k-points): 20 s on 4 vCPUs (Intel Xeon).", "r²SCAN single point with band energies, 9 runs (12 atoms, 320 k-points): from 6 s (bands at 105 k-points) to 50 s (bands at 630 k-points) on 16 vCPUs, summing to 3.7 min.", "BoltzTraP2, band interpolation and Boltzmann transport, 5 runs (12 atoms): from 5 s (11 bands, 56 irreducible k-points) to 35 s (11 bands, 1,729 irreducible k-points) on 4 vCPUs (AMD EPYC), summing to 60 s.", "Together these used 65 vCPU-minutes."]}}